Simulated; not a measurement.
{"case": "As in place of Ge at the interface of TiGe₂(010) on Ge(001)", "method": "The results below are calculated by density functional theory, and not measured. Each follows the name of its functional. The learned potential PET-MAD relaxed 280 starting structures. From its lowest and displacements of the best, r²SCAN in our DFT code (PAW, 500 eV, Gaussian smearing of 0.1 eV) relaxed 29 to 0.02 eV/Å on a shifted 3×3 k-mesh, and gave the listed sites' values on 5×5. The slab has a dipole correction. Its two ends are held, at the distance that PET-MAD's relaxation or else the clean cell gave, unless r²SCAN's stress across it was over 0.3 GPa and so reset that. HSE06, also in our DFT code, ran on the whole cell at r²SCAN's structures. Its value is its difference from r²SCAN on 2×2, added to r²SCAN's. Taking that on 2×2 with another shift instead moves the energies and shifts that are given by up to 0.01 eV. For 5 of HSE06's sites our DFT code warned that a state with a gap or unpaired electrons might lie lower, which wasn't pursued. Band edges are the bulk crystal's in the same functional, placed in the cell by the potential at its atoms. A site has spin only where a moment is given. Nothing has spin–orbit coupling.", "check_against_measurements": "This method failed its check against measurements: r²SCAN missed 14 segregation and partition energies at silicides and germanides by 0.46 eV (root mean square), against 0.28 eV for guessing zero, though nearly all of those rest on one study each and about half weren't at equilibrium. Its shifts at the lowest site missed 22 measured changes in the effective barrier, mostly at unknown densities of dopant, by 0.26 eV, against 0.29 eV for guessing no change, and had the right sign for only 11 of the 15 that were 0.1 eV or more. No measurement tested the segregation energy from the semiconductor's interior, which site is lowest, the barriers themselves, or any value in HSE06 or at the lower density.", "numerical_checks": "In 24 cases at contacts, r²SCAN single points in VASP came within 0.08 eV of our DFT code's for one segregation energy each and any shift, and a finer k-mesh moved those by up to 0.04 eV. A longer search found no lower site for that energy but for a form of Se in Si that only a dense sheet can take. A slab thinner by a fifth moved four dopants' energies at one contact by up to 0.07 eV from the semiconductor's interior and 0.13 eV from the metal's.", "limits": "This is one ordered interface at 0 K, with one dopant atom in each cell. It has no steps, dislocations, vacancies, clusters or second phases, which can dominate a real sample, and nothing tests whether so much of the dopant would dissolve.", "interface": "Calculated figures here are r²SCAN's, unless another method is named. TiGe₂ (C54, space group Fddd, with a = 8.62, b = 5.04 and c = 8.75 Å before straining) is laid with its (010) face on Ge(001), and its [1 0 0] direction along the semiconductor's [3 1 0]. The semiconductor has r²SCAN's own lattice, and the contact is strained to fit it, by +4.1% along that direction and +2.6% across it. That leaves it under a mean tension of 5.4 GPa, which a relaxed film lacks. That stress lowers a dopant's energy inside the contact by about 0.17 eV for each 5 Å³ that it adds, and does the opposite for one that shrinks the crystal. This orientation was picked because it fits a small cell, and needn't be the one in which a real film grows. The Ge ends in a plane of 5 Ge, with 1 bond between those atoms. The next plane has 2 Ge and 1 Ti, and the one over it 3 Ge and 2 Ti. At the interface, 3 Ge and 1 Ti lie off the contact's own sites, and are counted with it. The bonds from the semiconductor to the contact, up to 1.2 times the sum of the covalent radii, are 10 Ge–Ti of 2.63 to 3.35 Å and 5 Ge–Ge of 2.53 to 2.79 Å. The slab has 30 Å of the semiconductor under 16 Å of the contact. The contact's far face is held on the strained crystal's sites, and is covered by 2 hydrogen atoms, since it turned magnetic when bare. The clean slab is calculated without spin, though r²SCAN would give that face moments of up to 0.3 μB an atom. Hydrogen closes every bond of the semiconductor's far face. The learned potential PET-MAD searched over where each crystal ends and how the two lie, with single atoms of Ti and Ge added or removed, and r²SCAN relaxed 10 of its lowest structures. The lowest of those was taken. Short anneals with that potential then found no lower arrangement of the same atoms. The search may have missed a lower structure, and kept only abrupt ones, so any mixing or further reaction of the two crystals is left out. The structure wasn't compared with a measured one.", "definitions": "The segregation energy is that of the cell with As on the lowest site found at the interface, less that with it on the lowest found in one side's interior, both in place of Ge. It is negative where the dopant prefers the interface, which reaches from about 3.7 Å under the boundary to 3.3 Å over it. The boundary is the height at which Ge, below, meets TiGe₂. The energies in sites count from that lowest site at the interface. Every cell is neutral and has one dopant, so in an interior too the dopants form a sheet. Its carriers can pass to the other side, 1 to 2 nm away, so that reference isn't a bulk crystal's at a set Fermi level. The shift is the doped cell's barrier for electrons less the clean cell's, from the electrostatic potential at the deep atoms of each side, so that it includes any band bending in the first 1 to 2 nm. The barrier for holes changes by as much the other way. A barrier lies between the Fermi level and a band edge of bulk Ge, and is negative where the Fermi level is in that band. As was also tried in place of Ti or as an interstitial, with DFT only where the potential put that near the lowest. Sites that replace different atoms are compared at the chemical potentials that the crystals Ge and TiGe₂ set.", "warnings": ["In r²SCAN the fit leaves TiGe₂ under a mean tension of 5.4 GPa, which can move a misfitting dopant's energy there by tenths of an eV from a relaxed film's.", "There is no value at a lower density, so how far the results are from a lone dopant's is untested.", "Some of these results are doubtful; see the notes after them."], "dopant_density_in_1e14_per_cm2": 1.24, "segregation_energy_eV": {"from the interior of Ge": {"r2SCAN": -1.22, "HSE06": -1.24}, "from the interior of TiGe₂": {"r2SCAN": -0.28, "HSE06": -0.27}}, "electron_barrier_shift_eV": {"r2SCAN": 0.0, "HSE06": 0.0}, "lowest_site_at_the_interface": {"relaxed_in": "r2SCAN", "place": "the first atomic layer of TiGe₂", "sort": "in place of Ge", "height_over_the_boundary_A": 0.4, "neighbours": "2 Ge at 2.52 to 2.59 Å and 3 Ti at 2.58 to 2.68 Å", "replaces_atom": 151}, "partition_energy_eV": {"inside TiGe₂ less inside Ge": {"r2SCAN": -0.94, "HSE06": -0.97}}, "barriers_eV": {"r2SCAN": {"clean": {"for electrons": 0.32, "for holes": 0.03}, "doped": {"for electrons": 0.32, "for holes": 0.03}}, "HSE06": {"clean": {"for electrons": 0.59, "for holes": 0.16}, "doped": {"for electrons": 0.59, "for holes": 0.16}}}, "sites": [{"relaxed_in": "r2SCAN", "place": "the interior of Ge", "sort": "in place of Ge", "height_over_the_boundary_A": -16.1, "neighbours": "4 Ge at 2.51 Å", "replaces_atom": 49, "counts_as_the_interface": false, "energy_eV": {"r2SCAN": 1.22, "HSE06": 1.24}, "raises_the_upper_ends_levels_against_the_lowers_by_eV": {"r2SCAN": 0.63}}, {"relaxed_in": "r2SCAN", "place": "the seventh atomic layer of Ge", "sort": "in place of Ge", "height_over_the_boundary_A": -9.1, "neighbours": "4 Ge at 2.50 to 2.51 Å", "replaces_atom": 54, "counts_as_the_interface": false, "energy_eV": {"r2SCAN": 1.01}, "raises_the_upper_ends_levels_against_the_lowers_by_eV": {"r2SCAN": 0.54}}, {"relaxed_in": "r2SCAN", "place": "the third atomic layer of Ge", "sort": "in place of Ge", "height_over_the_boundary_A": -3.5, "neighbours": "4 Ge at 2.45 to 2.48 Å", "replaces_atom": 98, "counts_as_the_interface": true, "energy_eV": {"r2SCAN": 0.52, "HSE06": 0.46}, "electron_barrier_shift_eV": {"r2SCAN": -0.24, "HSE06": -0.3}}, {"relaxed_in": "r2SCAN", "place": "the first atomic layer of Ge", "sort": "in place of Ge", "height_over_the_boundary_A": -0.5, "neighbours": "3 Ge at 2.47 to 2.52 Å and 1 Ti at 2.69 Å", "replaces_atom": 105, "counts_as_the_interface": true, "energy_eV": {"r2SCAN": 0.14}, "electron_barrier_shift_eV": {"r2SCAN": -0.07}}, {"relaxed_in": "r2SCAN", "place": "the first atomic layer of TiGe₂", "sort": "in place of Ge", "height_over_the_boundary_A": 0.4, "neighbours": "2 Ge at 2.52 to 2.59 Å and 3 Ti at 2.58 to 2.68 Å", "replaces_atom": 151, "counts_as_the_interface": true, "energy_eV": {"r2SCAN": 0.0, "HSE06": 0.0}, "electron_barrier_shift_eV": {"r2SCAN": 0.0, "HSE06": 0.0}}, {"relaxed_in": "r2SCAN", "place": "the second atomic layer of TiGe₂", "sort": "in place of Ge", "height_over_the_boundary_A": 1.6, "neighbours": "4 Ti at 2.54 to 2.80 Å and 2 Ge at 2.66 to 2.74 Å", "replaces_atom": 124, "counts_as_the_interface": true, "energy_eV": {"r2SCAN": 0.05, "HSE06": 0.01}, "electron_barrier_shift_eV": {"r2SCAN": 0.02, "HSE06": 0.03}}, {"relaxed_in": "r2SCAN", "place": "the third atomic layer of TiGe₂", "sort": "in place of Ge", "height_over_the_boundary_A": 2.7, "neighbours": "3 Ge at 2.54 to 2.93 Å and 4 Ti at 2.56 to 2.94 Å", "replaces_atom": 125, "counts_as_the_interface": true, "energy_eV": {"r2SCAN": 0.07}, "electron_barrier_shift_eV": {"r2SCAN": 0.01}}, {"relaxed_in": "r2SCAN", "place": "the interior of TiGe₂", "sort": "in place of Ge", "height_over_the_boundary_A": 10.1, "neighbours": "5 Ti at 2.63 to 2.98 Å and 3 Ge at 2.71 to 2.96 Å", "replaces_atom": 184, "counts_as_the_interface": false, "energy_eV": {"r2SCAN": 0.28, "HSE06": 0.27}}], "change_in_an_electrons_potential_energy": {"about": "In r²SCAN, with the dopant on that lowest site: the median over the other atoms in slices of 4 Å, against the deep atoms of Ge.", "height_over_the_boundary_A": [-30, -26, -22, -18, -14, -10, -6, -2, 2, 6, 10, 14, 16], "eV": [0.0, 0.0, 0.0, 0.0, 0.0, 0.0, 0.0, 0.0, -0.02, 0.0, 0.0, 0.0, 0.0]}, "structures": {"about": "Cartesian positions in Å, both relaxed in r²SCAN. The doped one has the lowest site at the interface, and began from PET-MAD's relaxed structure. Atoms count from 1.", "cell": [[4.013, 8.0261, 0.0], [-8.0261, 4.013, 0.0], [0.0, 0.0, 62.6344]], "boundary_z": 38.1, "held_atoms": [1, 2, 8, 9, 15, 16, 22, 23, 29, 30, 36, 37, 38, 39, 40, 41, 42, 43, 44, 45, 169, 172, 173, 174, 175, 176, 193, 196, 197, 198, 199, 200, 201, 202], "clean": ["Ge -4.317 3.997 7.883", "Ge -3.966 6.003 9.213", "Ge -1.964 1.995 10.626", "Ge -2.014 4.001 12.040", "Ge 4.006 8.014 13.456", "Ge -0.001 1.995 14.873", "Ge -2.007 10.021 16.292", "Ge -4.317 8.010 7.883", "Ge -3.966 10.017 9.213", "Ge -1.964 6.008 10.626", "Ge -2.014 8.014 12.040", "Ge -0.007 4.001 13.456", "Ge -0.001 6.008 14.874", "Ge -6.020 6.008 16.291", "Ge 3.709 8.010 7.883", "Ge 0.047 1.990 9.213", "Ge -1.964 10.021 10.626", "Ge -6.027 4.001 12.040", "Ge -0.007 8.014 13.456", "Ge -0.001 10.021 14.874", "Ge 2.006 6.008 16.291", "Ge -0.304 3.997 7.883", "Ge 0.047 6.003 9.213", "Ge -5.977 6.008 10.626", "Ge 1.999 4.001 12.040", "Ge -4.020 4.001 13.456", "Ge -4.014 6.008 14.874", "Ge -2.007 1.995 16.292", "Ge -0.304 8.010 7.883", "Ge -3.966 1.990 9.213", "Ge 2.049 6.008 10.626", "Ge 1.999 8.014 12.040", "Ge -4.020 8.014 13.456", "Ge -4.014 10.021 14.874", "Ge -2.007 6.008 16.291", "H -5.823 3.997 7.619", "H -3.665 3.997 6.500", "H -3.666 8.010 6.500", "H -5.823 8.010 7.619", "H 2.203 8.009 7.619", "H -7.678 3.997 6.500", "H 0.348 3.996 6.500", "H -1.811 3.996 7.618", "H -1.810 8.010 7.618", "H 0.349 8.010 6.500", "Ge -6.020 4.001 17.710", "Ge 0.000 8.014 19.128", "Ge 0.000 10.021 20.545", "Ge 2.007 6.007 21.965", "Ge 2.007 8.015 23.382", "Ge -4.010 8.015 24.800", "Ge -4.016 10.021 26.219", "Ge -2.008 6.006 27.638", "Ge -2.018 8.019 29.048", "Ge 0.001 4.002 30.498", "Ge -6.020 8.014 17.710", "Ge -4.013 4.002 19.128", "Ge -4.013 6.008 20.547", "Ge -2.007 1.995 21.964", "Ge -2.006 4.001 23.383", "Ge -4.014 12.027 24.801", "Ge 0.003 1.993 26.221", "Ge -2.008 10.024 27.632", "Ge -6.008 4.004 29.050", "Ge -0.017 8.014 30.459", "Ge 2.006 8.014 17.710", "Ge -4.014 8.014 19.128", "Ge -4.013 10.020 20.546", "Ge -2.005 6.008 21.965", "Ge -2.003 8.015 23.383", "Ge 0.000 4.000 24.803", "Ge 0.001 6.005 26.223", "Ge -6.013 6.011 27.638", "Ge -6.019 8.008 29.071", "Ge -4.001 3.992 30.476", "Ge -2.007 4.001 17.709", "Ge -4.013 12.027 19.128", "Ge 0.000 1.995 20.546", "Ge -2.005 10.020 21.964", "Ge -6.020 4.000 23.383", "Ge 0.003 8.013 24.804", "Ge 0.003 10.022 26.220", "Ge 2.006 6.001 27.644", "Ge 2.003 8.010 29.054", "Ge -4.011 8.012 30.490", "Ge -2.007 8.014 17.710", "Ge 0.000 4.001 19.128", "Ge 0.001 6.008 20.546", "Ge -6.020 6.007 21.965", "Ge -6.019 8.014 23.384", "Ge -4.013 4.001 24.800", "Ge -4.011 6.009 26.216", "Ge -2.003 1.994 27.640", "Ge -1.997 4.001 29.061", "Ge -4.005 12.033 30.455", "Ge -0.012 6.030 31.899", "Ge -6.019 6.008 33.293", "Ge 2.021 4.071 34.597", "Ge -4.032 3.972 36.150", "Ge -4.679 6.112 37.391", "Ge -0.001 10.005 31.891", "Ge 2.011 6.103 33.287", "Ge 2.022 8.025 34.861", "Ge -4.071 8.090 36.052", "Ge -3.947 9.937 37.687", "Ge -3.998 5.991 31.902", "Ge -2.025 1.942 33.332", "Ge -1.991 3.926 34.753", "Ge -7.962 3.998 36.287", "Ge 0.751 2.034 37.564", "Ge -4.007 10.044 31.882", "Ge -2.000 5.974 33.351", "Ge -2.002 8.006 34.742", "Ge 0.090 3.965 36.077", "Ge -0.496 5.888 37.532", "Ge -0.013 1.975 31.902", "Ge -2.004 10.008 33.308", "Ge -6.051 3.995 34.725", "Ge -0.050 8.008 36.244", "Ge -0.344 10.064 37.753", "Ti -0.014 3.881 39.415", "Ti -3.162 2.598 40.757", "Ge -3.361 7.160 39.473", "Ge -5.125 4.193 39.696", "Ge -3.938 11.233 40.814", "Ge -6.399 6.238 40.622", "Ti 1.880 7.693 42.160", "Ti -1.082 6.689 43.173", "Ge -5.523 3.022 42.038", "Ge -2.810 8.366 42.038", "Ge -5.832 7.307 43.230", "Ge -4.474 9.988 43.286", "Ti -0.130 3.659 44.441", "Ge -3.470 6.980 44.469", "Ge -4.815 4.372 44.485", "Ti -2.197 9.710 39.639", "Ti -5.111 8.637 40.775", "Ge 2.001 8.142 39.625", "Ge 1.743 5.841 38.697", "Ge -1.727 5.338 40.879", "Ge -0.437 8.145 40.802", "Ti -4.151 5.683 41.913", "Ti -7.201 4.676 43.215", "Ge 0.620 5.046 41.954", "Ge -0.767 2.286 41.853", "Ge 0.185 9.393 43.241", "Ge -2.478 3.963 43.213", "Ti -2.136 9.692 44.517", "Ge -1.471 0.998 44.505", "Ge 1.209 6.349 44.527", "Ge -1.886 2.265 38.481", "Ti -2.751 4.735 38.621", "Ti -3.149 2.679 45.737", "Ge -3.812 11.367 45.736", "Ge -6.510 6.018 45.738", "Ti 1.873 7.686 46.969", "Ti -1.136 6.676 48.206", "Ge -5.481 3.017 46.973", "Ge -2.818 8.325 46.977", "Ge -5.819 7.342 48.217", "Ge -4.470 10.018 48.205", "Ti -0.133 3.666 49.464", "Ti -3.140 2.665 50.707", "Ge -3.474 6.982 49.465", "Ge -4.813 4.366 49.461", "Ge -3.784 11.350 50.739", "Ge -6.511 6.014 50.738", "Ti 1.876 7.683 51.925", "Ti -1.133 6.675 53.171", "Ge -5.412 3.094 51.994", "Ge -2.873 8.256 52.000", "Ge -5.812 7.353 53.171", "Ge -4.481 10.014 53.172", "Ti -0.128 3.669 54.413", "Ge -3.476 7.004 54.413", "Ge -4.807 4.343 54.413", "Ti -5.145 8.658 45.739", "Ge -1.781 5.321 45.715", "Ge -0.474 8.031 45.747", "Ti -4.140 5.678 46.951", "Ti -7.155 4.675 48.215", "Ge 0.546 5.006 46.987", "Ge -0.812 2.326 46.987", "Ge 0.191 9.363 48.213", "Ge -2.468 4.010 48.212", "Ti -2.142 9.683 49.463", "Ti -5.145 8.686 50.708", "Ge -1.475 0.959 49.459", "Ge 1.210 6.379 49.458", "Ge -1.776 5.330 50.738", "Ge -0.495 8.020 50.738", "Ti -4.143 5.674 51.929", "Ti -7.153 4.669 53.171", "Ge 0.606 5.098 51.992", "Ge -0.866 2.237 51.996", "Ge 0.208 9.360 53.171", "Ge -2.475 3.995 53.172", "Ti -2.135 9.689 54.413", "Ge -1.470 0.984 54.413", "Ge 1.213 6.350 54.413", "H -0.134 3.675 56.134", "H -2.142 9.676 56.134"], "doped": ["Ge -4.317 3.997 7.814", "Ge -3.966 6.003 9.144", "Ge -1.964 1.985 10.558", "Ge -2.018 3.990 11.973", "Ge 4.001 7.998 13.391", "Ge -0.007 1.977 14.809", "Ge -2.015 9.999 16.229", "Ge -4.317 8.010 7.814", "Ge -3.966 10.017 9.144", "Ge -1.964 5.998 10.558", "Ge -2.018 8.003 11.973", "Ge -0.012 3.985 13.391", "Ge -0.007 5.990 14.809", "Ge -6.028 5.986 16.228", "Ge 3.709 8.010 7.814", "Ge 0.047 1.990 9.144", "Ge -1.964 10.011 10.558", "Ge -6.031 3.990 11.973", "Ge -0.012 7.998 13.391", "Ge -0.007 10.003 14.810", "Ge 1.998 5.986 16.229", "Ge -0.304 3.997 7.814", "Ge 0.047 6.003 9.144", "Ge -5.977 5.998 10.558", "Ge 1.996 3.990 11.973", "Ge -4.025 3.985 13.391", "Ge -4.020 5.990 14.810", "Ge -2.015 1.973 16.229", "Ge -0.304 8.010 7.814", "Ge -3.966 1.990 9.144", "Ge 2.049 5.998 10.558", "Ge 1.995 8.003 11.973", "Ge -4.025 7.998 13.391", "Ge -4.020 10.003 14.810", "Ge -2.015 5.986 16.228", "H -5.823 3.997 7.550", "H -3.665 3.997 6.431", "H -3.666 8.010 6.432", "H -5.823 8.010 7.550", "H 2.203 8.009 7.551", "H -7.678 3.997 6.431", "H 0.348 3.996 6.431", "H -1.811 3.996 7.549", "H -1.810 8.010 7.549", "H 0.349 8.010 6.432", "Ge -6.030 3.978 17.648", "Ge -0.011 7.986 19.067", "Ge -0.013 9.992 20.486", "Ge 1.993 5.973 21.906", "Ge 1.990 7.979 23.325", "Ge -4.028 7.975 24.744", "Ge -4.036 9.979 26.164", "Ge -2.028 5.961 27.585", "Ge -2.040 7.971 28.996", "Ge -0.019 3.953 30.446", "Ge -6.030 7.991 17.648", "Ge -4.024 3.974 19.067", "Ge -4.026 5.978 20.488", "Ge -2.021 1.961 21.906", "Ge -2.022 3.965 23.326", "Ge -4.031 11.987 24.745", "Ge -0.017 1.952 26.167", "Ge -2.028 9.977 27.578", "Ge -6.032 3.955 28.996", "Ge -0.040 7.962 30.411", "Ge 1.996 7.991 17.648", "Ge -4.024 7.986 19.067", "Ge -4.026 9.991 20.487", "Ge -2.019 5.974 21.907", "Ge -2.020 7.979 23.326", "Ge -0.017 3.960 24.747", "Ge -0.018 5.964 26.168", "Ge -6.034 5.965 27.583", "Ge -6.040 7.961 29.018", "Ge -4.027 3.938 30.422", "Ge -2.017 3.978 17.648", "Ge -4.024 11.999 19.067", "Ge -0.013 1.965 20.486", "Ge -2.019 9.986 21.906", "Ge -6.036 3.965 23.325", "Ge -0.014 7.973 24.748", "Ge -0.016 9.980 26.166", "Ge 1.986 5.956 27.590", "Ge 1.980 7.964 29.003", "Ge -4.033 7.960 30.439", "Ge -2.017 7.991 17.648", "Ge -0.011 3.973 19.067", "Ge -0.013 5.978 20.487", "Ge -6.034 5.973 21.906", "Ge -6.036 7.978 23.326", "Ge -4.030 3.961 24.744", "Ge -4.030 5.967 26.161", "Ge -2.023 1.949 27.587", "Ge -2.019 3.955 29.010", "Ge -4.028 11.982 30.404", "Ge -0.032 5.976 31.854", "Ge -6.045 5.955 33.245", "Ge 2.001 4.012 34.562", "Ge -4.056 3.894 36.100", "Ge -4.707 6.036 37.350", "Ge -0.029 9.952 31.842", "Ge 1.992 6.047 33.249", "Ge 2.008 7.975 34.817", "Ge -4.085 8.021 36.013", "Ge -3.957 9.873 37.649", "Ge -4.027 5.934 31.848", "Ge -2.049 1.885 33.278", "Ge -2.019 3.861 34.703", "Ge -7.979 3.956 36.263", "Ge 0.762 1.988 37.552", "Ge -4.033 9.991 31.832", "Ge -2.029 5.907 33.293", "Ge -2.036 7.937 34.674", "Ge 0.061 3.881 36.030", "Ge -0.490 5.826 37.456", "Ge -0.036 1.925 31.849", "Ge -2.033 9.957 33.260", "Ge -6.076 3.946 34.682", "Ge -0.082 7.939 36.160", "Ge -0.453 9.963 37.629", "Ti -0.056 3.824 39.415", "Ti -3.116 2.644 40.779", "Ge -3.357 7.195 39.471", "Ge -5.103 4.190 39.690", "Ge -3.941 11.245 40.793", "Ge -6.379 6.251 40.597", "Ti 1.903 7.742 42.164", "Ti -1.072 6.715 43.166", "Ge -5.515 3.037 42.032", "Ge -2.801 8.382 42.019", "Ge -5.818 7.315 43.221", "Ge -4.465 10.008 43.277", "Ti -0.116 3.672 44.435", "Ge -3.456 6.998 44.462", "Ge -4.806 4.385 44.477", "Ti -2.188 9.733 39.618", "Ti -5.112 8.676 40.748", "Ge 1.973 8.064 39.601", "Ge 1.726 5.768 38.626", "Ge -1.702 5.361 40.878", "Ge -0.411 8.176 40.786", "Ti -4.138 5.704 41.894", "Ti -7.197 4.677 43.214", "Ge 0.632 5.065 41.945", "Ge -0.738 2.298 41.844", "Ge 0.184 9.417 43.234", "Ge -2.467 3.977 43.203", "Ti -2.132 9.706 44.516", "Ge -1.467 1.016 44.505", "Ge 1.216 6.366 44.518", "As -2.033 2.285 38.460", "Ti -2.746 4.831 38.619", "Ti -3.142 2.697 45.731", "Ge -3.808 11.383 45.732", "Ge -6.502 6.029 45.731", "Ti 1.878 7.698 46.967", "Ti -1.132 6.687 48.201", "Ge -5.477 3.028 46.969", "Ge -2.812 8.339 46.972", "Ge -5.813 7.351 48.212", "Ge -4.466 10.029 48.202", "Ti -0.128 3.673 49.459", "Ti -3.137 2.673 50.704", "Ge -3.469 6.992 49.463", "Ge -4.811 4.373 49.459", "Ge -3.782 11.353 50.738", "Ge -6.508 6.023 50.734", "Ti 1.878 7.686 51.922", "Ti -1.133 6.675 53.171", "Ge -5.411 3.097 51.992", "Ge -2.870 8.260 51.997", "Ge -5.812 7.353 53.171", "Ge -4.481 10.014 53.172", "Ti -0.128 3.669 54.413", "Ge -3.476 7.004 54.413", "Ge -4.807 4.343 54.413", "Ti -5.139 8.672 45.728", "Ge -1.774 5.333 45.709", "Ge -0.466 8.049 45.743", "Ti -4.131 5.689 46.944", "Ti -7.151 4.686 48.211", "Ge 0.554 5.021 46.982", "Ge -0.805 2.342 46.985", "Ge 0.197 9.374 48.211", "Ge -2.464 4.022 48.208", "Ti -2.136 9.691 49.458", "Ti -5.143 8.693 50.706", "Ge -1.470 0.968 49.457", "Ge 1.213 6.385 49.455", "Ge -1.773 5.335 50.735", "Ge -0.492 8.028 50.735", "Ti -4.140 5.677 51.928", "Ti -7.153 4.669 53.171", "Ge 0.606 5.100 51.989", "Ge -0.863 2.242 51.995", "Ge 0.208 9.360 53.171", "Ge -2.475 3.995 53.172", "Ti -2.135 9.689 54.413", "Ge -1.470 0.984 54.413", "Ge 1.213 6.350 54.413", "H -0.134 3.675 56.134", "H -2.142 9.676 56.134"]}, "notes_on_the_results": {"warnings": ["In r²SCAN the Fermi level of the clean and doped cells lies at or past a band edge of Ge. Carriers then limit the shift, which depends on the method's gap and the slab's thickness.", "In r²SCAN a site about halfway to the interior of Ge differs from the like site there by −0.21 eV, so that reference depends on its depth or its neighbours."]}, "run_times": ["r²SCAN relaxation in our DFT code, 30 runs (202 to 203 atoms): 551 to 2,011 s each on 32 vCPUs (AMD EPYC).", "search of the dopant's sites with the learned potential PET-MAD (202 atoms): 884 s on 16 vCPUs (AMD EPYC).", "r²SCAN single point in our DFT code, 14 runs (2 to 202 atoms): 5 to 349 s each on 16 vCPUs (AMD EPYC).", "r²SCAN single point in our DFT code, 11 runs (202 atoms): 319 to 2,151 s each on 32 vCPUs (AMD EPYC).", "run in our DFT code that needed a larger machine (202 atoms): 1,256 s on 32 vCPUs (AMD EPYC).", "r²SCAN single point in our DFT code (202 atoms): 1,559 s on 60 vCPUs (AMD EPYC).", "HSE06 single point in our DFT code, 12 runs (202 atoms): 338 to 1,093 s each on 60 vCPUs (AMD EPYC, Intel Xeon).", "run in our DFT code that needed a larger machine (202 atoms): 658 s on 60 vCPUs (Intel Xeon).", "r²SCAN band edges of a bulk crystal in our DFT code, 2 runs (2 atoms): 6 to 7 s each on 16 vCPUs (AMD EPYC).", "HSE06 band edges of a bulk crystal in our DFT code (2 atoms): 9 s on 16 vCPUs (AMD EPYC)."]}